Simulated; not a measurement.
{"formula": "Sm2Ru2O7", "space_group": "Fd-3m", "property": "magnetic ordering temperature, exchange couplings and magnons", "method": {"name": "r²SCAN linear response, with a classical Monte Carlo", "program": "Our DFT code and UppASD 6.0.2", "known_error": "On insulators it came within a fifth of the measured ordering temperature for 10 of 16 in our first test, but within a quarter for only 3 of 11 in a second, where it gave 0.5 to 5 times the measured one."}, "notes": ["These values belong to the calculated collinear order, which may well not be the real one, and another order would have others.", "The spins are turned slightly, with all the electrons free to relax, and the energy is mapped on E = −Σ J e·e over pairs of unit vectors, so a positive J favours parallel spins.", "The response is on a k-mesh of 64 points, with 452 empty bands and a smearing of 0.05 eV.", "The model leaves out anisotropy, which can hold a collinear order against a small gain.", "The Curie–Weiss temperature is much rougher than an ordering temperature, and can have the wrong sign where couplings compete.", "A coupling's neighbours are the number of such pairs that an atom of its first site has, on average.", "With the same couplings, quantum spins S would have mean-field and Curie–Weiss temperatures (S + 1)/S times as large as these classical ones.", "The remaining notes are on the crystal's structure and ground state.", "Sm is calculated as trivalent, with its 4f electrons held in the core, so their moment and levels are left out. Its PAW file is pslibrary's, regenerated with an added f projector that was set by agreement with VASP.", "Sm's empty 4f level may really lie below the conduction band, and narrow the gap.", "r²SCAN can choose the wrong magnetic order, or give one to a crystal that really has none."], "caution": "Some of these results are doubtful; see the notes after them.", "structure": {"origin_choice": 2, "cell": {"a": 10.288}, "sites": [["Sm", "16c", 0, 0, 0], ["Ru", "16d", 0.5, 0.5, 0.5], ["O", "8a", 0.125, 0.125, 0.125], ["O", "48f", 0.4171, 0.125, 0.125]], "relaxed_in": "r²SCAN", "starting_structure": "a calculated one from the Materials Project"}, "values": {"neel_temperature_without_4f_moments_K": null, "mean_field_temperature_without_4f_moments_K": null, "curie_weiss_temperature_without_4f_moments_K": -490, "model_keeps_the_order": false, "magnon_bandwidth_meV": null, "mean_spins_with_what_they_induce_μB": {"Ru": 1.85}, "chief_couplings": [{"pair": "Ru–Ru", "distance_Å": 3.64, "neighbours": 2, "spins": "opposed", "J_meV": -27.7}, {"pair": "Ru–Ru", "distance_Å": 3.64, "neighbours": 4, "spins": "half opposed", "J_meV": -17.2}, {"pair": "Ru–Ru", "distance_Å": 6.3, "neighbours": 12, "spins": "33% opposed", "J_meV": {"from": -1.0, "to": -0.6}}, {"pair": "Ru–Ru", "distance_Å": 7.27, "neighbours": 4, "spins": "opposed", "J_meV": 1.6}, {"pair": "Ru–Ru", "distance_Å": 7.27, "neighbours": 2, "spins": "parallel", "J_meV": 1.0}, {"pair": "Ru–Ru", "distance_Å": 7.27, "neighbours": 6, "spins": "67% opposed", "J_meV": -0.4}]}, "measured": ["The measured Néel temperature of its Ru atoms is about 127 K, by muon spin relaxation, on a polycrystal (Syakuur et al., RIKEN Accelerator Progress Report, 2024)."], "ground_state": {"method": "r²SCAN", "program": "our DFT code", "energy_above_hull_meV_per_atom": 0, "magnetic_order_without_4f_moments": "antiferromagnetic", "kind_of_order_is_decided_in_this_method": false}, "notes_on_the_results": {"notes": ["In this calculation it is an insulator. That is judged on a k-mesh, between whose points so narrow a gap may close. The 4f spins of Sm are left out, since those electrons are held in the core. So these results are for the other spins alone. In the real crystal the 4f spins couple to those, which can change the order, its temperature and its magnons, most where the other spins' own couplings are weak.", "All of one atom's couplings add up to: Ru +58.4 meV. In such a sum each counts as positive where it favours this order. The model fades them out between 7 and 14 Å, and each sum is of the faded ones, though the chief couplings are given whole. Pairs that the crystal's symmetry relates have different couplings in this order, which no Heisenberg model on a rigid lattice would give. The couplings are therefore averaged for all but the magnons, and then add up to: Ru +36.7 meV. In the model, parallel spins lie 82 meV per spin above this order, with the structure held.", "Cooled in UppASD, the model ends in another collinear order, 6.9 meV per spin below this order. That gain is 27.5% of the cooled state's energy. In that state the Ru–Ru pairs at 3.64 Å that are opposed in this order have a mean cosine of 0.00, and the Ru–Ru pairs at 3.64 Å that are parallel in this order have a mean cosine of −1.00.", "In a classical Monte Carlo (UppASD) the cooled state orders at 53 K, against 196 K in mean field. Since that state isn't the collinear order that was calculated, neither of its temperatures is given as a value. Couplings from small turns may not hold so far from the calculated order, so they suggest only that turning some spins would lower it.", "The remaining notes are on the crystal's structure and ground state.", "The magnetic order is undecided, since the states that were compared may fill their orbitals differently.", "In its magnetic order, a distortion shifts atoms by up to 0.02 Å, which is averaged out in the structure that is given.", "Without a U, the gap in r²SCAN of a compound with moments on an open d shell can be several times too narrow.", "The ground state leaves out spin–orbit coupling, which is strong on Ru, and can change or remove the moments, and with them the order and any gap."]}, "run_times": {"this_property": ["Our DFT code, r²SCAN single point (44 atoms, 36 k-points, spin-polarised, light settings): 18 s on 16 vCPUs (AMD EPYC).", "Our DFT code, r²SCAN single point with exchange couplings (44 atoms, 64 k-points, spin-polarised): 32 min on 16 vCPUs (AMD EPYC).", "UppASD, classical Heisenberg Monte Carlo temperature scan with the model's ground state and spin waves (8 spins and 648 couplings per cell, supercells of some thousands of spins): 35 s on 16 vCPUs (AMD EPYC).", "Together these used 8.8 vCPU-hours."]}}